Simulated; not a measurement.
{"material": "Pnma GeSe(001) on R-3m KLaO₂(10-14)", "family": "junctions of semiconductors and insulators", "design": {"substrate": "KLaO2", "film": "GeSe", "fit": 1}, "method": "One abrupt interface between two stoichiometric slabs in vacuum, at 0 K, with the film strained to the substrate. Indices are on the axes of each space group's standard setting. Each crystal was relaxed beforehand in r²SCAN+rVV10 in VASP. The learned potential PET-MAD ranked its faces and endings, and with D3 chose the arrangement, and but for magnetic metals and some other magnets set the film's thinning and inner displacements and each slab's far face, which DFT holds as they are. r²SCAN+rVV10 in our DFT code (PAW, 480 eV, dipole correction) relaxed up to 6 Å on each side of the interface, and the same atoms of each slab alone, for up to three pairs of endings. The values are those of the pair with the highest work of separation less the cost of its two cuts, which is the potential's less what the bare slabs gain in DFT. Band edges are those of the unstrained bulk crystals in HSE06, plus any spin–orbit shift from r²SCAN in VASP, lined up by the atoms' potentials in each slab's middle, and followed to the interface along any field there.", "check_against_measurements": {"summary": "The valence offsets were compared with published measurements on 103 pairs, whatever face was measured, and the conduction offsets on 40, many of them derived from measured gaps. They were 0.91 and 0.93 eV off (root mean square). Half of the valence offsets were within 0.38 eV, but 19 missed by over 1 eV, and the worst by 3.9 eV. Sorted afterwards, those with a face that is said to be made neutral by a partly filled plane, or with a warning of a field, did no better than predicting no change, and those with a gap of over 6 eV were about 1.2 eV off. The work and the dipole are unchecked. About a fifth of the library was added after this comparison: most of its magnets, ordered alloys and semimetals, every crystal of over 24 atoms, and those with Pr, Nd or a noble gas.", "properties": {"valence offset": {"bar": "missed, with a mean error in a change of 0.92 eV, against a bar of 0.35 and 1.76 for predicting no change", "least_change_taken_as_resolved": "0.95 eV"}, "conduction offset": {"bar": "missed, with a mean error in a change of 0.70 eV, against a bar of 0.35 and 1.42 for predicting no change", "least_change_taken_as_resolved": "0.95 eV"}}}, "known_limit": "Our DFT code often warns that a k-mesh, which is shifted off Γ, lacks the crystal's symmetry. For 107 bulk crystals with that warning, the HSE06 gaps were within 0.1 eV of VASP's. Its effect on the slabs is untested.", "warnings": ["Nothing tests how far the two crystals would react in time, or whether this interface could be grown. Other faces, endings or oxygen contents can give very different values."], "caution": "Some of these results are doubtful; see the notes after them.", "substrate": {"formula": "KLaO2", "space_group": "R-3m", "lattice_lengths_A": [3.703, 3.703, 18.497], "face": "(10-14)", "cells_in_the_ending": 1, "outer_planes_before_relaxing": "KLaO, O at 0.4 Å, KLaO at 2.8 Å", "on_the_relaxed_bare_face": "each element's outermost atom lies at a depth of 0.0 Å for K, 0.1 Å for O and 0.1 Å for La", "hse06_gap_eV": 5.13, "r2scan_rvv10_gap_without_spin_orbit_coupling_eV": 4.18, "spin_orbit_coupling_included": true, "bare_ionisation_energy_eV": 4.73, "bare_electron_affinity_eV": -0.4}, "film": {"formula": "GeSe", "space_group": "Pnma", "lattice_lengths_A": [10.904, 3.785, 4.571], "face": "(001)", "cells_in_the_ending": 1, "outer_planes_before_relaxing": "Ge, Se₂ at 1.8 Å, Ge at 2.3 Å", "on_the_relaxed_bare_face": "each element's outermost atom lies at a depth of 0.0 Å for Ge and 1.2 Å for Se", "note": "The lattice lengths are the unstrained crystal's, and the bare levels the strained film's.", "hse06_gap_eV": 1.33, "r2scan_rvv10_gap_without_spin_orbit_coupling_eV": 1.04, "spin_orbit_coupling_included": true, "bare_ionisation_energy_eV": 4.86, "bare_electron_affinity_eV": 3.53}, "fit": "2 cells of GeSe(001) on 3 of KLaO₂(10-14), with [010] along [20-2-1], in 83.4 Å² and 164 atoms; the film is strained by +1.9% and −0.9% in the plane and +0.1% along its normal", "values": {"valence_offset_eV": 2.44, "conduction_offset_eV": -1.36, "work_of_separation_J_per_m2": 0.68, "shortest_distance_across_A": 1.85, "interface_dipole_eV": 2.57, "alignment": "straddling (type I), with the lower conduction edge in GeSe and the higher valence edge in GeSe"}, "standard_errors": {}, "definitions": {"valence_offset_eV": "The film's valence edge less the substrate's.", "conduction_offset_eV": "The film's conduction edge less the substrate's.", "work_of_separation_J_per_m2": "The energy to part the interface into two relaxed slabs, with the film still strained.", "shortest_distance_across_A": "The shortest distance between an atom of the substrate and one of the film.", "interface_dipole_eV": "How far joining raises the film's levels against the substrate's, from where a common vacuum level puts them."}, "search": ["the learned potential PET-MAD, with D3's dispersion, relaxed 32 placings, and has a work of separation of 0.68 J/m² for this one", "KLaO₂ ends, before relaxing and in one cell of its face, in KLaO, O at 0.4 Å, KLaO at 2.8 Å", "GeSe ends, before relaxing and in one cell of its face, in Ge, Se₂ at 1.8 Å, Ge at 2.3 Å"], "other_endings": [], "bonding": "shortest distance across 1.85 Å (Ge–O, the film's atom first); contacts within 1.17 times their covalent radii and 0.7 Å of both atoms' shortest: Ge–O 2.4 per nm² at 1.85–1.88 Å, Se–K 3.6 per nm² at 3.07–3.25 Å, Se–La 3.6 per nm² at 3.07–3.43 Å", "structure": {"cell_A": [[0.0, 7.503, 0.0], [-11.11, 0.0, 0.0], [0.0, 0.0, 56.0]], "symbols": "O K La O O K La O O K La O O K La O O K La O O K La O O K La O O K La O O K La O O K La O O K La O O K La O O K La O O K La O O K La O O K La O O K La O O K La O O K La O O K La O O K La O Ge Se Se Ge Ge Se Se Ge Ge Se Se Ge Ge Se Se Ge Ge Se Se Ge Ge Se Se Ge Ge Se Se Ge Ge Se Se Ge Ge Se Se Ge Ge Se Se Ge Ge Se Se Ge Ge Se Se Ge Ge Se Se Ge Ge Se Se Ge Ge Se Se Ge Ge Se Se Ge Ge Se Se Ge Ge Se Se Ge Ge Se Se Ge Ge Se Se Ge", "substrate_atoms": 84, "positions_from_the_learned_potential_A": [[-5.56, 6.31, 7.39], [-3.7, 4.12, 7.3], [-3.7, 0.26, 7.46], [-5.56, 1.93, 7.64], [-7.4, 0.55, 9.79], [-5.55, 5.88, 10.06], [-5.56, 2.17, 10.0], [-3.7, 3.74, 10.24], [-5.55, 2.35, 12.47], [-3.7, 0.19, 12.67], [-3.7, 3.94, 12.67], [-5.55, 5.54, 12.86], [-7.41, 4.18, 15.11], [-5.55, 2.02, 15.3], [-5.55, 5.77, 15.3], [-3.7, 7.37, 15.5], [-5.55, 6.01, 17.74], [-3.7, 3.85, 17.94], [-3.7, 0.1, 17.94], [-5.55, 1.69, 18.13], [-7.42, 0.32, 20.32], [-5.59, 5.66, 20.5], [-5.58, 1.89, 20.58], [-3.63, 3.44, 20.9], [-5.58, 2.14, 22.89], [-7.55, 0.02, 23.73], [-7.39, 3.8, 23.23], [-5.54, 5.19, 23.0], [-1.85, 6.31, 7.39], [-11.11, 4.12, 7.3], [-0.0, 0.26, 7.46], [-1.85, 1.93, 7.64], [-3.7, 0.55, 9.79], [-1.85, 5.88, 10.06], [-1.85, 2.17, 10.0], [-0.0, 3.74, 10.24], [-1.85, 2.35, 12.47], [-0.0, 0.19, 12.67], [-0.0, 3.94, 12.67], [-1.85, 5.54, 12.86], [-3.7, 4.18, 15.11], [-1.85, 2.02, 15.3], [-1.85, 5.77, 15.3], [-0.0, 7.37, 15.5], [-1.85, 6.01, 17.74], [-0.0, 3.85, 17.94], [-0.0, 0.1, 17.94], [-1.85, 1.69, 18.13], [-3.68, 0.3, 20.37], [-1.88, 5.63, 20.66], [-1.86, 1.86, 20.62], [-0.06, 3.47, 20.84], [-1.77, 1.97, 23.3], [-3.99, 7.39, 23.29], [-3.91, 3.71, 23.29], [-1.84, 5.32, 23.47], [-9.26, 6.31, 7.39], [-7.4, 4.12, 7.3], [-7.41, 0.26, 7.46], [-9.26, 1.93, 7.64], [-11.11, 0.55, 9.79], [-9.26, 5.88, 10.06], [-9.26, 2.17, 10.0], [-7.41, 3.74, 10.24], [-9.26, 2.35, 12.47], [-7.41, 0.19, 12.67], [-7.41, 3.94, 12.67], [-9.26, 5.54, 12.86], [-11.11, 4.18, 15.11], [-9.26, 2.02, 15.3], [-9.26, 5.77, 15.3], [-7.41, 7.37, 15.5], [-9.26, 6.01, 17.74], [-7.41, 3.85, 17.94], [-7.41, 0.1, 17.94], [-9.26, 1.69, 18.13], [-0.01, 0.31, 20.37], [-9.2, 5.66, 20.53], [-9.23, 1.9, 20.58], [-7.42, 3.48, 20.77], [-9.22, 2.17, 22.94], [-10.91, 7.42, 23.14], [-10.94, 3.76, 23.22], [-9.23, 5.24, 23.13], [-7.51, 3.41, 48.7], [-6.5, 1.53, 47.32], [-9.73, 3.41, 47.45], [-3.95, 1.53, 46.89], [-9.41, 1.53, 45.74], [-4.19, 3.4, 45.2], [-0.81, 1.53, 45.18], [-6.73, 3.4, 44.56], [-1.08, 3.4, 43.47], [-6.41, 1.53, 42.88], [-9.71, 3.41, 42.79], [-3.91, 1.53, 42.3], [-9.46, 1.53, 41.07], [-4.15, 3.4, 40.59], [-0.86, 1.52, 40.49], [-6.66, 3.39, 40.01], [-1.1, 3.39, 38.78], [-6.41, 1.53, 38.3], [-9.71, 3.41, 38.21], [-3.91, 1.53, 37.73], [-9.46, 1.53, 36.49], [-4.15, 3.4, 36.01], [-0.86, 1.52, 35.92], [-6.66, 3.39, 35.44], [-1.1, 3.39, 34.2], [-6.41, 1.53, 33.72], [-9.71, 3.41, 33.63], [-3.91, 1.53, 33.15], [-9.46, 1.53, 31.91], [-4.15, 3.4, 31.43], [-0.85, 1.52, 31.29], [-6.68, 3.42, 30.93], [-1.05, 3.4, 29.59], [-6.39, 1.56, 29.19], [-9.57, 3.4, 29.21], [-4.32, 1.71, 27.19], [-8.58, 1.53, 27.81], [-5.58, 3.57, 26.08], [-0.75, 7.42, 26.05], [-2.1, 1.8, 25.18], [-7.51, 7.16, 48.7], [-6.5, 5.29, 47.32], [-9.73, 7.16, 47.45], [-3.95, 5.28, 46.89], [-9.41, 5.28, 45.74], [-4.19, 7.15, 45.2], [-0.81, 5.28, 45.18], [-6.73, 7.15, 44.56], [-1.08, 7.16, 43.47], [-6.41, 5.28, 42.88], [-9.71, 7.16, 42.79], [-3.91, 5.28, 42.3], [-9.46, 5.28, 41.07], [-4.15, 7.16, 40.59], [-0.86, 5.27, 40.49], [-6.66, 7.15, 40.01], [-1.1, 7.14, 38.78], [-6.41, 5.28, 38.3], [-9.71, 7.16, 38.21], [-3.91, 5.28, 37.73], [-9.46, 5.28, 36.49], [-4.15, 7.16, 36.01], [-0.86, 5.27, 35.92], [-6.66, 7.15, 35.44], [-1.1, 7.14, 34.2], [-6.41, 5.28, 33.72], [-9.71, 7.16, 33.63], [-3.91, 5.28, 33.15], [-9.46, 5.28, 31.91], [-4.15, 7.16, 31.43], [-0.85, 5.28, 31.29], [-6.67, 7.17, 30.93], [-1.05, 7.15, 29.58], [-6.4, 5.3, 29.22], [-9.58, 7.15, 29.19], [-4.22, 5.42, 27.13], [-8.55, 5.27, 27.82], [-5.49, 7.31, 26.13], [-0.63, 3.61, 26.14], [-2.09, 5.49, 25.31]], "relaxed_positions_A": [[-5.56, 6.31, 7.39], [-3.7, 4.12, 7.3], [-3.7, 0.26, 7.46], [-5.56, 1.93, 7.64], [-7.4, 0.55, 9.79], [-5.55, 5.88, 10.06], [-5.56, 2.17, 10.0], [-3.7, 3.74, 10.24], [-5.55, 2.35, 12.47], [-3.7, 0.19, 12.67], [-3.7, 3.94, 12.67], [-5.55, 5.54, 12.86], [-7.41, 4.18, 15.11], [-5.55, 2.02, 15.3], [-5.55, 5.77, 15.3], [-3.7, 7.37, 15.5], [-5.55, 6.01, 17.74], [-3.7, 3.85, 17.94], [-3.7, 0.1, 17.94], [-5.55, 1.69, 18.13], [-7.42, 0.33, 20.34], [-5.6, 5.65, 20.49], [-5.58, 1.9, 20.58], [-3.63, 3.46, 20.92], [-5.59, 2.14, 22.9], [-7.48, -0.02, 23.62], [-7.4, 3.78, 23.23], [-5.56, 5.21, 22.98], [-1.85, 6.31, 7.39], [-11.11, 4.12, 7.3], [-0.0, 0.26, 7.46], [-1.85, 1.93, 7.64], [-3.7, 0.55, 9.79], [-1.85, 5.88, 10.06], [-1.85, 2.17, 10.0], [-0.0, 3.74, 10.24], [-1.85, 2.35, 12.47], [0.0, 0.19, 12.67], [0.0, 3.94, 12.67], [-1.85, 5.54, 12.86], [-3.7, 4.18, 15.11], [-1.85, 2.02, 15.3], [-1.85, 5.77, 15.3], [0.0, 7.37, 15.5], [-1.85, 6.01, 17.74], [0.0, 3.85, 17.94], [0.0, 0.1, 17.94], [-1.85, 1.69, 18.13], [-3.68, 0.31, 20.38], [-1.88, 5.65, 20.65], [-1.86, 1.85, 20.62], [-0.07, 3.48, 20.86], [-1.78, 1.96, 23.36], [-4.0, 7.41, 23.27], [-3.94, 3.73, 23.28], [-1.84, 5.37, 23.51], [-9.26, 6.31, 7.39], [-7.4, 4.12, 7.3], [-7.41, 0.26, 7.46], [-9.26, 1.93, 7.64], [-11.11, 0.55, 9.79], [-9.26, 5.88, 10.06], [-9.26, 2.17, 10.0], [-7.41, 3.74, 10.24], [-9.26, 2.35, 12.47], [-7.41, 0.19, 12.67], [-7.41, 3.94, 12.67], [-9.26, 5.54, 12.86], [-11.11, 4.18, 15.11], [-9.26, 2.02, 15.3], [-9.26, 5.77, 15.3], [-7.41, 7.37, 15.5], [-9.26, 6.01, 17.74], [-7.41, 3.85, 17.94], [-7.41, 0.1, 17.94], [-9.26, 1.69, 18.13], [-0.02, 0.31, 20.38], [-9.2, 5.66, 20.52], [-9.23, 1.91, 20.58], [-7.42, 3.49, 20.79], [-9.24, 2.18, 22.95], [-10.87, 7.43, 23.15], [-10.94, 3.77, 23.22], [-9.23, 5.23, 23.11], [-7.52, 3.44, 48.71], [-6.52, 1.57, 47.33], [-9.75, 3.44, 47.46], [-3.96, 1.56, 46.9], [-9.42, 1.57, 45.76], [-4.21, 3.44, 45.22], [-0.82, 1.56, 45.19], [-6.74, 3.43, 44.57], [-1.09, 3.44, 43.49], [-6.43, 1.56, 42.89], [-9.73, 3.44, 42.8], [-3.92, 1.57, 42.31], [-9.48, 1.57, 41.08], [-4.17, 3.44, 40.6], [-0.87, 1.55, 40.51], [-6.68, 3.43, 40.02], [-1.12, 3.42, 38.79], [-6.43, 1.56, 38.31], [-9.73, 3.44, 38.22], [-3.92, 1.57, 37.74], [-9.48, 1.57, 36.5], [-4.17, 3.44, 36.02], [-0.87, 1.55, 35.93], [-6.68, 3.43, 35.45], [-1.12, 3.42, 34.21], [-6.43, 1.56, 33.73], [-9.73, 3.44, 33.64], [-3.92, 1.57, 33.16], [-9.48, 1.57, 31.92], [-4.17, 3.44, 31.44], [-0.88, 1.56, 31.32], [-6.7, 3.45, 30.94], [-1.06, 3.44, 29.6], [-6.36, 1.6, 29.21], [-9.57, 3.44, 29.27], [-4.15, 1.73, 27.08], [-8.57, 1.58, 27.86], [-5.51, 3.59, 26.09], [-0.7, 7.43, 26.07], [-2.07, 1.8, 25.21], [-7.52, 7.2, 48.71], [-6.52, 5.32, 47.33], [-9.75, 7.2, 47.46], [-3.96, 5.31, 46.9], [-9.42, 5.32, 45.76], [-4.21, 7.19, 45.22], [-0.82, 5.32, 45.19], [-6.74, 7.19, 44.57], [-1.09, 7.19, 43.49], [-6.43, 5.31, 42.89], [-9.73, 7.19, 42.8], [-3.92, 5.32, 42.31], [-9.48, 5.32, 41.08], [-4.17, 7.19, 40.6], [-0.87, 5.3, 40.51], [-6.68, 7.18, 40.02], [-1.12, 7.17, 38.79], [-6.43, 5.31, 38.31], [-9.73, 7.19, 38.22], [-3.92, 5.32, 37.74], [-9.48, 5.32, 36.5], [-4.17, 7.19, 36.02], [-0.87, 5.3, 35.93], [-6.68, 7.18, 35.45], [-1.12, 7.17, 34.21], [-6.43, 5.31, 33.73], [-9.73, 7.19, 33.64], [-3.92, 5.32, 33.16], [-9.48, 5.32, 31.92], [-4.17, 7.19, 31.44], [-0.87, 5.32, 31.32], [-6.7, 7.22, 30.93], [-1.07, 7.19, 29.59], [-6.38, 5.34, 29.22], [-9.58, 7.2, 29.25], [-4.14, 5.44, 27.13], [-8.57, 5.32, 27.87], [-5.44, 7.33, 26.14], [-0.63, 3.62, 26.17], [-2.06, 5.51, 25.34]], "largest_force_eV_per_A": 0.046}, "notes_on_the_results": {"warnings": ["The joined cell has rearranged, moving an atom of Ge in GeSe by 1.9 Å, and another search could end elsewhere.", "The calculated cell of GeSe differs in shape from its measured one by over 5%, so the fit and the strains may not be the real crystal's."]}, "run_times": ["structure search with the learned potential PET-MAD and D3 (164 atoms): 457 s on 16 vCPUs (AMD EPYC).", "r²SCAN+rVV10 potentials and edges of a bulk crystal in our DFT code, 2 runs (4 to 8 atoms): 4 to 7 s each on 16 vCPUs (AMD EPYC).", "HSE06 band edges of a bulk crystal in our DFT code, 2 runs (4 to 8 atoms): 6 to 10 s each on 16 vCPUs (AMD EPYC).", "r²SCAN+rVV10 relaxation of a slab in our DFT code, 3 runs (80 to 164 atoms): 55 to 1,763 s each on 16 vCPUs (AMD EPYC, Intel Xeon).", "r²SCAN+rVV10 single point of a slab in our DFT code, 3 runs (80 to 164 atoms): 44 to 933 s each on 16 vCPUs (AMD EPYC, Intel Xeon)."]}